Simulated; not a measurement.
{"formula": "EuB4O7", "space_group": "Pmn2_1", "property": "magnetic ordering temperature, exchange couplings and magnons", "method": {"name": "r²SCAN+U (U = 5.4 eV on Eu) linear response, with a classical Monte Carlo", "program": "The DFT code and UppASD 6.0.2", "known_error": "It gave 0.5 to 2.9 times the measured one, and came within a quarter for none."}, "notes": ["These values belong to the calculated collinear order, which may well not be the real one, and another order would have others.", "The spins are turned slightly, with all the electrons free to relax, and the energy is mapped on E = −Σ J e·e over pairs of unit vectors, so a positive J favours parallel spins.", "The Curie–Weiss temperature is much rougher than an ordering temperature, and can have the wrong sign where couplings compete.", "A coupling's neighbours are the number of such pairs that an atom of its first site has, on average.", "With the same couplings, quantum spins S would have mean-field and Curie–Weiss temperatures (S + 1)/S times as large as these classical ones.", "The model leaves out the spins' dipolar energy, which matters where they order at a few kelvin.", "With a U the couplings and magnons may still be too strong. Classical spins order too low, which can hide that in the temperature.", "The remaining notes are on the crystal's structure and ground state.", "r²SCAN can make the volume of a compound of divalent Eu 5% too small.", "r²SCAN puts europium's filled 4f states too high, so the real gap may be much wider than r²SCAN's.", "r²SCAN can choose the wrong magnetic order, or give one to a crystal that really has none."], "caution": "The crystal's structure or ground state is in some doubt; see the notes after the results.", "values": {"curie_temperature_K": 0.84, "mean_field_temperature_K": 1.1, "curie_weiss_temperature_K": 1.1, "model_keeps_the_order": true, "magnon_bandwidth_meV": 0.15, "spin_wave_stiffness_meV_Å2": 0.37, "exchange_stiffness_pJ_per_m": 0.01, "mean_spins_with_what_they_induce_μB": {"Eu": 7.0}, "chief_couplings": [{"pair": "Eu–Eu", "distance_Å": 4.24, "neighbours": 2, "J_meV": 0.01}, {"pair": "Eu–Eu", "distance_Å": 4.43, "neighbours": 2, "J_meV": 0.05}, {"pair": "Eu–Eu", "distance_Å": 6.06, "neighbours": 4, "J_meV": 0.01}, {"pair": "Eu–Eu", "distance_Å": 6.13, "neighbours": 4, "J_meV": 0.03}]}, "structure": {"cell": {"a": 10.723, "b": 4.43, "c": 4.237}, "sites": [["Eu", "2a", 0, 0.2101, 0], ["B", "4b", 0.1216, 0.6739, 0.4721], ["B", "4b", 0.2489, 0.822, 0.9969], ["O", "2a", 0, 0.7723, 0.5786], ["O", "4b", 0.1355, 0.7264, 0.1361], ["O", "4b", 0.1415, 0.3572, 0.544], ["O", "4b", 0.2222, 0.8681, 0.64]], "relaxed_in": "r²SCAN", "starting_structure": "a measured one from the Crystallography Open Database"}, "ground_state": {"method": "r²SCAN", "program": "dft", "energy_above_hull_meV_per_atom": 0, "magnetic_order": "ferromagnetic", "kind_of_order_is_decided_in_this_method": false}, "notes_on_the_results": {"notes": ["Europium's couplings are weak, so they can be sensitive to the PAW data, to the U, and to the orbitals on which that acts, which here are orthogonalised pseudo-atomic ones.", "In this calculation it is an insulator.", "All of one atom's couplings add up to: Eu +0.28 meV. The model fades them out between 7 and 14 Å, and each sum is of the faded ones, though the chief couplings are given whole.", "In the model this order is stable against every small turn, so no spiral, canting or other order lies lower.", "The magnons are from linear spin-wave theory without anisotropy. Their stiffness is the geometric mean of three principal values that run from 0.23 to 0.61 meV Å².", "The response is on a k-mesh of 147 points, with a smearing of 0.05 eV.", "The remaining notes are on the crystal's structure and ground state.", "Going by its formulas, the lowest mixture of competing phases holds more trivalent Eu than the crystal does. r²SCAN binds that ion too weakly, and so puts the crystal too low against that mixture.", "The magnetic order is undecided, since the lowest states are too close to rank with confidence.", "The gap depends on the order: in r²SCAN and on the same k-points, another state, with opposed spins and no net moment, has a gap that is 0.21 eV wider."]}, "run_times": {"this_property": ["r²SCAN+U single point (24 atoms, 80 k-points, spin-polarised, light settings): 26 s on 4 vCPUs (AMD EPYC).", "r²SCAN+U single point with exchange couplings (24 atoms, 147 k-points, spin-polarised): 14 min on 8 vCPUs (Intel Xeon).", "UppASD, classical Heisenberg Monte Carlo temperature scan with the model's ground state and spin waves (2 spins and 122 couplings per cell, supercells of some thousands of spins): 87 s on 2 vCPUs (AMD EPYC).", "Together these used 1.9 vCPU-hours."]}}